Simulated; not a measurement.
{"formula": "Ba3Ho2P4S16", "space_group": "Pbcn", "property": "relaxed structure and ground state", "method": {"name": "LDA", "program": "our DFT code", "in_general": "The crystal is relaxed with density functional theory in our DFT code, a plane-wave PAW code, using LDA, the local density approximation, with spin. DFT starts from a learned potential's guess (PET-MAD or PET-OMat) where that lies near the starting structure, and from the starting structure too where the guess goes far. A few collinear magnetic orders are tried wherever a moment survives, and the relaxation keeps the starting symmetry unless such an order lowers it. All this is at 0 K, for perfectly ordered crystals, without zero-point energy, spin–orbit coupling, a Hubbard U or long-range dispersion forces.", "caveats": ["Holding 4f in the core can leave false steps in formation energy against La and Lu, which keep it in the valence. We haven't measured them in LDA. A frozen 4f shell overstates the lanthanides' contraction. In our r²SCAN tests against measured cells, insulators' volumes were typically 2% too large with Pr or Nd and 1 to 2% too small with Dy to Tm, against 0.5% too large with Y, La or Lu.", "Its PAW files were made for PBE, and in tests two programs' LDA formation energies typically differed by 0.01 eV per atom, and by 0.02 in oxides.", "Our PAW files hold the 4f electrons of Ho in the core, as those of a trivalent ion, so its 4f moments and levels are left out unless a method treats that shell by name."]}, "notes": ["Ho is calculated as trivalent, with its 4f electrons held in the core, so their moment and levels are left out. Its PAW file is pslibrary's, regenerated by Quantum ESPRESSO 7.5's atomic code with an added f projector that was set by agreement with VASP.", "Holding 4f in the core can leave false steps in formation energy against La and Lu, which keep it in the valence. We haven't measured them in LDA. A frozen 4f shell overstates the lanthanides' contraction. In our r²SCAN tests against measured cells, insulators' volumes were typically 2% too large with Pr or Nd and 1 to 2% too small with Dy to Tm, against 0.5% too large with Y, La or Lu."], "values": {"volume_Å3_per_atom": 23.0, "density_g_per_cm3": 3.98, "formation_energy_eV_per_atom": -1.246, "band_gap_eV": 2.17, "least_direct_gap_eV": 2.19, "magnetic_order_without_4f_moments": "none"}, "structure": {"cell": {"a": 18.61, "b": 10.03, "c": 12.32}, "sites": [["Ba", "4c", 0, 0.1203, 0.25], ["Ba", "8d", 0.2282, 0.2155, 0.6141], ["Ho", "8d", 0.0741, 0.3714, 0.8873], ["P", "8d", 0.1033, 0.4946, 0.1393], ["P", "8d", 0.1309, 0.0569, 0.9529], ["S", "8d", 0.0139, 0.3856, 0.0978], ["S", "8d", 0.0295, 0.118, 0.9143], ["S", "8d", 0.0685, 0.3156, 0.6692], ["S", "8d", 0.1464, 0.0647, 0.1184], ["S", "8d", 0.1506, 0.1264, 0.3939], ["S", "8d", 0.1536, 0.4318, 0.2734], ["S", "8d", 0.1712, 0.4952, 0.5116], ["S", "8d", 0.1942, 0.2066, 0.8877]], "relaxed_in": "LDA", "starting_structure": "a measured one from the Crystallography Open Database", "before_relaxation": {"space_group": "Pbcn", "cell": {"a": 19.088, "b": 10.248, "c": 12.565}, "sites": [["Ba", "4c", 0, 0.1194, 0.25], ["Ba", "8d", 0.2275, 0.2105, 0.6114], ["Ho", "8d", 0.0733, 0.372, 0.8869], ["P", "8d", 0.1023, 0.4949, 0.1396], ["P", "8d", 0.131, 0.0621, 0.9515], ["S", "8d", 0.0157, 0.3869, 0.0988], ["S", "8d", 0.0315, 0.1194, 0.9145], ["S", "8d", 0.0691, 0.3194, 0.6691], ["S", "8d", 0.1469, 0.0697, 0.113], ["S", "8d", 0.1502, 0.1173, 0.3942], ["S", "8d", 0.1522, 0.4328, 0.2698], ["S", "8d", 0.1677, 0.494, 0.5137], ["S", "8d", 0.1921, 0.2078, 0.8853]]}}, "measured": ["The calculation began from the structure of COD 4000673 (Klawitter et al., Chemistry of Materials, 2005, doi:10.1021/cm051860n)."], "notes_on_the_results": {"notes": ["Relaxed Ba₃Ho₂P₄S₁₆: space group Pbcn, 100 atoms in the primitive cell, 23.00 Å³ per atom, 3.98 g/cm³", "Neighbours: Ba1 has 8 S at 3.18 to 3.32 Å [distorted BaS₈ cube]. Ba2 has 9 S at 3.16 to 3.43 Å. Ho has 8 S at 2.69 to 2.94 Å. P1 and P2 have 4 S at 2.00 to 2.07 Å. S1 and S3 have 1 P at 2.04 to 2.06 Å, 2 Ho at 2.75 to 2.94 Å and 1 Ba at 3.21 to 3.27 Å. S2 and S6 have 1 P at 2.00 to 2.04 Å, 1 Ho at 2.69 to 2.84 Å and 1 Ba at 3.18 to 3.30 Å. S4 has 1 P at 2.06 Å and 3 Ba (1 at 3.20, 1 at 3.21 and 1 at 3.22 Å). S5 has 1 P at 2.01 Å and 2 Ba at 3.20 and 3.32 Å. S7 and S8 have 1 P at 2.02 to 2.07 Å, 1 Ho at 2.72 to 2.78 Å and 2 Ba at 3.16 to 3.43 Å. The shortest Ba–P distance is 3.74 Å.", "Formation energy: −1.246 eV per atom, from bcc Ba (space group Im-3m), hcp Ho (space group P6_3/mmc), black P (space group Cmce; measured enthalpies usually start from red P or else from white P, which lies higher) and orthorhombic S₈ (space group Fddd).", "Magnetism: no moments survive from a start with parallel spins. Ho's 4f moment is left out, since its 4f electrons are held in the core.", "Band gap (LDA): 2.17 eV, indirect, from Γ to a point near k = (0, 0.25, 0.25). At their nearest, the two edges' k-points lie 0.20 Å⁻¹ apart. The least direct gap is 2.19 eV, at a point near k = (0, 0, 0.17). Here k is in the reciprocal axes of the conventional cell."]}, "run_times": {"this_calculation": ["The learned potential PET-OMat, first guess at the structure, which DFT may not use (100 atoms): 23 s on 4 vCPUs (AMD EPYC).", "Our DFT code, LDA single point, 2 runs (100 atoms): 63 s (4 k-points, spin-polarised) and 1.9 min (16 k-points) on 16 vCPUs (AMD EPYC).", "Our DFT code, LDA relaxation (100 atoms, 4 k-points, 9 steps): 3.4 min on 16 vCPUs (AMD EPYC).", "Our DFT code, LDA single point with band energies, 2 runs (100 atoms, 4 k-points): 5.1 min (bands at 20 k-points) and 11 min (bands at 37 k-points) on 16 vCPUs.", "Together these used 6.0 vCPU-hours."]}}